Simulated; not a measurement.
{"formula": "HfAg", "space_group": "P4/nmm", "property": "relaxed structure and ground state", "method": {"name": "PBE", "program": "dft", "in_general": "The crystal is relaxed with density functional theory in a plane-wave PAW code, using PBE, a GGA functional, with spin. DFT starts from a learned potential's guess (PET-MAD or PET-OMat) where that lies near the starting structure, and from the starting structure too where the guess goes far. A few collinear magnetic orders are tried wherever a moment survives, and the relaxation keeps the starting symmetry unless such an order lowers it. All this is at 0 K, for perfectly ordered crystals, without zero-point energy, spin–orbit coupling, a Hubbard U or long-range dispersion forces."}, "values": {"volume_Å3_per_atom": 19.73, "density_g_per_cm3": 12.05, "formation_energy_eV_per_atom": -0.123, "band_gap_eV": 0.0, "magnetic_order": "none"}, "structure": {"origin_choice": 2, "cell": {"a": 3.445, "c": 6.652}, "sites": [["Hf", "2c", 0.25, 0.25, 0.1404], ["Ag", "2c", 0.25, 0.25, 0.6157]], "relaxed_in": "PBE", "starting_structure": "a calculated one from the Materials Project", "before_relaxation": {"space_group": "P4/nmm", "origin_choice": 2, "cell": {"a": 3.422, "c": 6.572}, "sites": [["Hf", "2c", 0.25, 0.25, 0.1415], ["Ag", "2c", 0.25, 0.25, 0.6159]]}}, "notes_on_the_results": {"notes": ["Relaxed HfAg: space group P4/nmm, 4 atoms in the primitive cell, 19.73 Å³ per atom, 12.05 g/cm³", "Neighbours: Hf has 6 Ag (4 at 2.93, 1 at 3.16 and 1 at 3.49 Å) and 8 Hf (4 at 3.07 and 4 at 3.44 Å). Ag has 4 Ag at 2.88 Å and 6 Hf (4 at 2.93, 1 at 3.16 and 1 at 3.49 Å) [4 more Ag at 3.44 Å].", "Formation energy: −0.123 eV per atom, from hcp Hf (space group P6_3/mmc) and fcc Ag (space group Fm-3m).", "Magnetism: no moments. No lower state came from starting with parallel spins.", "Band gap (PBE): none, so it is a metal. The density of states at the Fermi level, averaged over about 0.1 eV, is 0.56 per eV per atom."]}, "run_times": {"this_calculation": ["PBE single point, 4 runs (4 atoms): from 4 s (384 k-points, light settings) to 11 s (384 k-points, spin-polarised, light settings) on 4 vCPUs, summing to 27 s.", "PBE relaxation, 2 runs (4 atoms): 12 s (486 k-points, 5 steps) and 26 s (2,700 k-points, 6 steps) on 4 vCPUs (AMD EPYC).", "PBE single point with band energies (4 atoms, 512 k-points, bands at 256 k-points): 11 s on 4 vCPUs (Intel Xeon).", "Together these used 5.1 vCPU-minutes."]}}